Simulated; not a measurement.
{"formula": "ZrWCr", "space_group": "Imma", "property": "magnetocrystalline anisotropy and orbital moments", "method": {"name": "r²SCAN with spin–orbit coupling, in the projected form, by second variation, summed by tetrahedra, without the spins' canting", "program": "dft", "known_error": "On 20 ferromagnetic metals in our tests, given their measured structures and orders, it had the measured easy direction for 16 and the anisotropy constant within a factor of two for 10, but another order can reverse its sign. r²SCAN has no unique form for spins that can tilt. On 60 random magnets with small cells, in the DFT code but with smearing, older PAW data and coarser k-meshes, the spin–orbit part in its multicollinear form, which we trust less, differed from the projected form's by a median of 21%, and had the other sign for 6."}, "notes": ["The anisotropy is for 0 K, and includes the dipolar energy. We haven't tested the orbital moments against measurements.", "The remaining notes are on the crystal's structure and ground state.", "r²SCAN puts the magnetic metals Cr, Fe and Co too low in energy beside many of their compounds, so one that has been made can seem unstable, most of all where that element is among its competing phases.", "r²SCAN can give a metal moments that are too large, or that the real one lacks, and can choose the wrong order."], "caution": "Some of these results are doubtful; see the notes after them.", "values": {"anisotropy_constant_MJ_per_m3": 0.011, "anisotropy_energy_meV_per_magnetic_atom": 0.0036, "easy_axis": "c", "hard_axis": "a", "direction_is_clear_of_the_k_point_error": false, "orbital_moments_μB": {"spins along c": {"Cr": -0.042}, "spins along b": {"Cr": -0.062}}}, "structure": {"cell": {"a": 5.202, "b": 5.261, "c": 7.511}, "sites": [["Zr", "4e", 0, 0.25, 0.6248], ["W", "4a", 0, 0, 0], ["Cr", "4c", 0.25, 0.25, 0.25]], "relaxed_in": "r²SCAN", "starting_structure": "a calculated one from the Materials Project"}, "ground_state": {"method": "r²SCAN", "program": "dft", "energy_above_hull_meV_per_atom": 93, "magnetic_order": "antiferromagnetic"}, "notes_on_the_results": {"notes": ["In the calculated order, spins are opposed in all of the Cr–Cr pairs at 2.60 Å. The real crystal's pattern can be another.", "Spin–orbit coupling is added to the collinear state by second variation. In r²SCAN the spin moments within atomic spheres are Cr ±1.85 μB.", "The easiest direction comes out as c. Spins along b cost 0.0036 meV per magnetic atom more, and along a, the hardest, 0.0676. The barrier between the first two is K = 0.011 MJ/m³, to within about 0.054 from the k-points and how they are summed. K is too near its error, so which direction is easier isn't settled.", "In meV per magnetic atom, the energy along b less that along c is made of −0.0247 from spin–orbit coupling in second variation with smearing, +0.0281 from removing the smearing and +0.0002 from the dipolar fields between the atoms (without a sample's shape). Half the change in each element's spin–orbit energy is Zr −0.0731, W +0.0798, Cr +0.0105. That splits what two elements cause together equally between them, and would add up to the first part if second order were exact. Here the shares add up to +0.0172, which is far from it, so they are at best a rough guide to which element causes the anisotropy.", "Orbital moments are means over a site's atoms, projected on orthogonalised (Löwdin) atomic orbitals, in second variation, and positive where parallel to the atom's spin.", "The elements' parts nearly cancel, so second variation may be far off a self-consistent result.", "The dipolar part is summed over the spin density of the run without spin–orbit coupling. It leaves out each atom's field on itself, taking an atom to be all the points that lie nearest to it. With touching spheres as the atoms, it would be −0.0004 meV per magnetic atom, in place of +0.0002.", "In its projected form, r²SCAN sees the spin density only along the direction that is being tested, so a tilt of the spins away from that direction has no exchange field. Symmetry lets the spins cant when they lie along some of these directions. The projected form leaves out the energy of that canting, which can exceed the whole anisotropy, and reverse its sign.", "By the DFT code's own check, second variation's spin–orbit part may be off even in sign, through terms of higher order in the coupling or too coarse a k-mesh.", "The finest k-mesh has 6,615 points. The directions' energies are summed on it by tetrahedra, which have no smearing but converge more slowly with the k-mesh. The density, the spin and orbital moments and the elements' shares have a Gaussian smearing of 0.1 eV. The PAW data and the cutoff, of 528 eV, are the defaults of the DFT code."]}, "run_times": {"this_property": ["r²SCAN single point (12 atoms, 245 k-points, spin-polarised): 20 s on 8 vCPUs (Intel Xeon).", "NumPy and SciPy, dipolar sum over the spin density: 5 s on 8 vCPUs (Intel Xeon).", "r²SCAN single point with force-theorem magnetic anisotropy, continued from the converged state, 2 runs (12 atoms, 245 k-points, spin-polarised): 3.0 min (1,960-point k-mesh for the non-self-consistent bands) and 5.7 min (6,615-point k-mesh for the non-self-consistent bands) on 8 vCPUs (Intel Xeon).", "Together these used 72 vCPU-minutes."]}}